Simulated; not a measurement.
{"formula": "K2ThSeS2", "space_group": "C2/m", "property": "point defect", "of": {"defect": "Th on K's site", "site": ["K", "2d", 0, 0.5, 0.5]}, "method": {"name": "r²SCAN+rVV10 supercell at one k-point, searched from several starting structures in PBEsol, corrected for its size, and set against HSE06's band edges", "program": "VASP 6.6.1, with our DFT code for the band edges and the permittivity, and pydefect 0.10.1 for the correction"}, "notes": ["Charges from +3 to −3 were calculated, in a supercell of 48 atoms whose images lie 11.7 Å apart. There, at one mean-value k-point, away from Γ, VASP relaxed 32 defect structures with PBEsol, and then, with r²SCAN+rVV10, the best at each charge that the defect held. A relaxation stops, often at its first step in the second functional, once it is predicted to gain under 4 meV more in the first or 8 meV in the second, and that gain is counted. One that runs out of steps may have up to 50 meV left. The size correction (after Kumagai and Oba) uses a static permittivity of 7.9 to 12.6 by axis. Of three sites it is on the one that is lowest at a charge of +3, by 0.66 and 0.87 eV in PBEsol. Its other charges were started only there, and on another site its levels may differ.", "Where Th has a partly filled d or f shell, its levels are less sure, since r²SCAN misplaces such a shell. Much of the conduction-band bottom lies on Th, whose 5f levels r²SCAN+rVV10 misplaces, so the defect's levels are less sure than usual.", "The remaining notes are on the crystal's structure and ground state.", "The gap in r²SCAN+rVV10 is typically 20 to 30% too narrow, by our tests."], "caution": "Some of these results are doubtful; see the notes after them.", "values": {"host_band_gap_eV": 3.66, "stable_charges": [3, 2, 1, 0, -1], "transition_levels": [{"charges": "+3/+2", "above_valence_band_eV": 2.43, "below_conduction_band_eV": 1.23}, {"charges": "+2/+1", "above_valence_band_eV": 2.8, "below_conduction_band_eV": 0.87}, {"charges": "+1/0", "above_valence_band_eV": 3.08, "below_conduction_band_eV": 0.59}, {"charges": "0/-1", "above_valence_band_eV": 3.46, "below_conduction_band_eV": 0.21}], "formation_energy_with_fermi_level_at_valence_band_top_eV": {"+3": -6.77, "+2": -4.34, "+1": -1.54, "0": 1.54, "-1": 5.0, "-2": 8.74, "-3": 12.82}, "formation_energy_with_fermi_level_in_mid_gap_eV": -1.27, "growth_for_these_energies": {"favours_the_defect": "most", "chemical_potentials_from_elements_at_0_K_eV": {"Th": -0.53, "K": -0.26}, "in_equilibrium_with": ["the phases into which the crystal would decompose, in its place", "solid K₂ThS₃ from Alexandria", "solid ThS from the Materials Project"]}, "opposite_growth": {"chemical_potentials_from_elements_at_0_K_eV": {"Th": -6.15, "K": -1.7}, "in_equilibrium_with": ["the phases into which the crystal would decompose, in its place", "solid K₂ThSe₃ from Alexandria", "solid K₂Se₂ from the Materials Project"], "adds_to_formation_energy_eV": 4.18}, "unpaired_electrons": {"+3": 0, "+2": 1, "+1": 2, "0": 3, "-1": 2}, "capture_of_a_carrier": {"charge_before": 2, "captures": "hole", "zero_phonon_line_eV": 2.43, "relaxation_energy_eV": 0.33, "mean_phonon_energy_meV": 27, "huang_rhys_factor": 12.2, "classical_barrier_to_nonradiative_capture_eV": 3.34, "emission_peak_if_radiative_eV": 2.1, "emission_width_at_300_K_eV": 0.32}}, "structure": {"cell": {"a": 7.461, "b": 12.997, "c": 7.827, "beta": 109.2}, "sites": [["K", "2a", 0, 0, 0], ["K", "2d", 0, 0.5, 0.5], ["K", "4g", 0, 0.3378, 0], ["Th", "4h", 0, 0.1721, 0.5], ["Se", "4i", 0.2124, 0, 0.7196], ["S", "8j", 0.2424, 0.1845, 0.291]], "relaxed_in": "r²SCAN+rVV10", "starting_structure": "a calculated one, made by putting other elements into a structure from the Materials Project or the Crystallography Open Database and relaxing it with the learned potential PET-OMat"}, "ground_state": {"method": "r²SCAN+rVV10", "program": "our DFT code", "energy_above_hull_meV_per_atom": 6, "magnetic_order": "none"}, "notes_on_the_results": {"notes": ["Aligned by the mean electrostatic potential, HSE06's valence-band top lies 0.32 eV below r²SCAN+rVV10's, and its conduction-band bottom 0.20 eV above r²SCAN+rVV10's, whose gap is 3.15 eV with the supercell's settings. These values leave out spin–orbit coupling, which narrows the ground state's gap by 0.06 eV. Unless it is said below, a deep level stays put while those edges move, so its depth changes by that edge's shift.", "At a charge of +3, it has 4 S at 2.84 Å and 2 Se at 2.93 Å, where K had 2 Se at 3.16 Å and 4 S at 3.17 Å. At a charge of +2, with one unpaired electron and 73% of the atoms' spin on three Th, it has 4 S at 2.87 Å and 2 Se at 2.93 Å, where K had 2 Se at 3.16 Å and 4 S at 3.17 Å. At a charge of +1, with two unpaired electrons and 37% of the atoms' spin on one Th, it has 4 S at 2.89 to 2.94 Å and 2 Se at 3.00 Å, where K had 2 Se at 3.16 Å and 4 S at 3.17 Å. At a charge of 0, with three unpaired electrons and 37% of the atoms' spin on one Th, it has 4 S at 2.94 Å and 2 Se at 3.03 Å, where K had 2 Se at 3.16 Å and 4 S at 3.17 Å. At a charge of −1, with two unpaired electrons and 41% of the atoms' spin on one Th, it has 4 S at 2.96 Å and 2 Se at 3.03 Å, where K had 2 Se at 3.16 Å and 4 S at 3.17 Å.", "These energies put the crystal 6 meV per atom above its competing phases of other formulas, which is within the functional's error, so it is taken as level with them, which narrows the chemical potentials' range or fixes them.", "At a charge of +2 the defect can capture a hole from the valence-band top, which frees 2.43 eV. The atoms then move, by 1.5 amu^½ Å in mass-weighted distance, and give 0.33 eV to phonons, so the emission peaks at 2.10 eV. Of that relaxation, 0.21 eV is the correction for the cell's size, mostly for the ions' polarisation beyond it. The motion and its forces are only those within the cell. By the forces that set off that motion, the phonons' mean energy is 27 meV, and so the Huang–Rhys factor is 12. That makes the band 0.22 eV wide at half its height in the cold, and 0.32 eV at 300 K. The two states' parabolas cross 3.3 eV up, which is the classical barrier to capture without light. Any error in HSE06's gap passes into these energies. Stiff modes rule the phonons' mean energy, so the Huang–Rhys factor is a lower bound. The hole is taken from its band's edge, though by this method it first traps itself in this crystal, by 0.43 eV, which would lower the zero-phonon line by as much. In our tests in GaN, this method's emission peaks were 0.15 to 0.9 eV too low.", "With the Fermi level less than 2.26 eV above the valence-band top its energy is below zero, so it would form until it had pushed the Fermi level back.", "The size correction reaches 1.9 eV, so the energy at a charge of +3 is less sure. Each charge's spin was chosen at a k-point that splits degenerate levels, and in PBEsol unless another came close there, so a higher one may be the true one. Only the nearest neighbours are listed, so longer bonds may be left out. HSE06 often makes so wide a gap too narrow, by a few tenths of an eV or, in the widest, by over 2 eV, so levels may lie further from one edge or both than is given, and one just inside the true gap may be missed. The edges' error also passes into the formation energies of charged states, and of those with a shallow or localised carrier."], "on_the_method": {"known_error": "This sort of defect wasn't checked systematically, but donors' levels deeper than 0.1 eV were 0.4 eV from measured ones on average, and anion vacancies' 0.6 eV; formation energies were 0.5 eV off for Schottky and Frenkel pairs, nearly all in halides, and a like calculation of neutral oxygen vacancies was 0.8 eV off."}}, "run_times": {"this_property": ["Our DFT code, r²SCAN single point, 2 runs (12 atoms): 9 s (3×3×3 k-mesh) and 28 s (108 k-points) on 4 vCPUs (Intel Xeon).", "Our DFT code, r²SCAN single point with band energies (12 atoms, 3×3×3 k-mesh, bands at 69 k-points): 14 s on 16 vCPUs (Intel Xeon).", "Our DFT code, r²SCAN single point with band energies, 2 runs (12 atoms): 16 s (3×3×3 k-mesh, bands at 10 k-points) and 23 s (4×4×4 k-mesh, bands at 4 k-points) on 4 vCPUs (Intel Xeon).", "Our DFT code, HSE06 single point with band energies (12 atoms, 20 k-points, bands at 1 k-point): 59 s on 16 vCPUs (Intel Xeon).", "Our DFT code, r²SCAN DFPT Γ-point phonons, permittivity and Born charges with their ground state (12 atoms, 3×3×3 k-mesh, further k-points of its own for the field's response): 19 s on 16 vCPUs (AMD EPYC).", "pydefect, finite-size charge corrections, 40 runs: 2 to 4 s each on 4 vCPUs, summing to 1.7 min.", "Its runs, timed or not, include those on the perfect crystal, and any on an element, but not those behind its hull of competing phases."]}}